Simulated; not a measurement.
{"formula": "CaLa3Zn4", "space_group": "P4/mmm", "property": "relaxed structure and formation energy", "method": {"name": "r²SCAN", "program": "dft", "known_error": "On alloys and other crystals with few anions or none in our tests, it missed measured formation enthalpies by 0.05 eV per atom and volumes by 1.5% on average. Its competing phases and elements may have used any of our builds. Put on one zero, their energies agreed within 0.13 meV per atom in nine of ten, but about one magnetic run in fifty ended in another state."}, "notes": ["A learned potential took the relaxation's first steps, and DFT finished it. No distortion of lower symmetry was looked for, except any that an order of spins or orbitals brings, so the crystal may be unstable against one.", "The hull is built from a list of measured and predicted phases of these elements, in the same method. Most of those were relaxed by a learned potential and then loosely by DFT, which in a few left the potential's cell as it was.", "The states at the Fermi level are averaged over about 0.1 eV.", "A label such as La1 counts that element's sites, in the structure's order.", "The formation energy is relative to fcc Ca, double hcp La and hcp Zn.", "Our list of phases has no other structure of this formula, so none was compared."], "caution": "Some of these results are doubtful; see the notes after them.", "values": {"formation_energy_eV_per_atom": -0.314, "energy_above_hull_meV_per_atom": 11, "cohesive_energy_eV_per_atom": 2.78, "band_gap_eV": 0.0, "states_at_fermi_level_per_eV_per_atom": 0.68, "unenhanced_sommerfeld_coefficient_mJ_per_K2_per_mol_of_atoms": 1.6, "density_g_per_cm3": 5.73, "volume_Å3_per_atom": 26.04, "magnetic_order": "ferromagnetic", "kind_of_order_is_decided_in_this_method": false, "net_moment_μB_per_formula_unit": 0.21, "dimensions_of_bonding": 3, "is_polar": false, "nearest_neighbours_Å": {"Ca–Zn": 3.21, "La–Zn": 3.21}, "neighbours": {"Ca": "8 Zn at 3.21 Å and 6 La (2 at 3.73 and 4 at 3.74 Å)", "La1": "8 Zn at 3.26 Å, 2 Ca at 3.73 Å and 4 La at 3.74 Å", "La2": "8 Zn at 3.21 Å, 2 La at 3.73 Å and 4 Ca at 3.74 Å", "La3": "8 Zn at 3.26 Å and 6 La (2 at 3.73 and 4 at 3.74 Å)", "Zn": "2 Ca at 3.21 Å and 6 La (2 at 3.21 and 4 at 3.26 Å)"}, "shortest_distances_of_other_pairs_Å": {"Zn–Zn": 3.66}, "lowest_mixture_of_other_formulas": [{"formula": "LaZn", "space_group": "Pm-3m", "share_of_atoms": 0.5, "formation_energy_eV_per_atom": -0.329, "structure_is_from": "the Materials Project"}, {"formula": "CaLaZn2", "space_group": "Fm-3m", "share_of_atoms": 0.5, "formation_energy_eV_per_atom": -0.322, "structure_is_from": "the Materials Project"}], "energy_above_that_mixture_meV_per_atom": 11}, "structure": {"cell": {"a": 5.285, "c": 7.459}, "sites": [["Ca", "1a", 0, 0, 0], ["La", "1b", 0, 0, 0.5], ["La", "1c", 0.5, 0.5, 0], ["La", "1d", 0.5, 0.5, 0.5], ["Zn", "4i", 0, 0.5, 0.2451]], "relaxed_in": "r²SCAN", "before_relaxation": {"source": "a calculated one from the Alexandria database", "space_group": "P4/mmm", "cell": {"a": 5.279, "c": 7.535}, "sites": [["Ca", "1a", 0, 0, 0], ["La", "1b", 0, 0, 0.5], ["La", "1c", 0.5, 0.5, 0], ["La", "1d", 0.5, 0.5, 0.5], ["Zn", "4i", 0, 0.5, 0.2467]]}}, "notes_on_the_results": {"notes": ["The relaxed crystal is itself among the listed phases, one from Alexandria.", "The magnetic order is undecided, since a rougher run with opposed spins, which are slight within the atomic spheres, ended near or below parallel spins and wasn't followed up. DFT often gives a metal weak moments that the real one lacks, so this one's may not be real."]}, "run_times": {"relaxation_and_ground_state": ["The learned potential PET-MAD, first guess at the structure, which DFT may not use (8 atoms): 10 s on 4 vCPUs (AMD EPYC).", "r²SCAN single point, 8 runs (8 atoms): from 7 s (216 k-points, light settings) to 42 s (490 k-points, spin-polarised) on 4 vCPUs (AMD EPYC), summing to 2.5 min.", "r²SCAN single point, 4 runs (16 atoms, spin-polarised, light settings): from 9 s to 16 s (both of those: 128 k-points) on 16 vCPUs (AMD EPYC), summing to 53 s.", "r²SCAN relaxation (8 atoms, 245 k-points, spin-polarised, 4 steps): 13 s on 16 vCPUs (AMD EPYC).", "r²SCAN single point with band energies (8 atoms, 490 k-points, bands at 123 k-points, spin-polarised): 18 s on 16 vCPUs (AMD EPYC).", "Together these used 33 vCPU-minutes."]}}